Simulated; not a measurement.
{"property": "how strain changes a hop's barrier", "host": "bcc Ta", "formula": "Ta", "defect": "an interstitial H", "symbol": "H_i", "method": "Plane-wave PAW DFT, in a supercell of 128 sites with 4×4×4 k-points, Methfessel–Paxton smearing of 0.2 eV and the defect's own symmetry, at 0 K and without vibrations, dispersion or spin–orbit coupling. The starts are the lowest form and the highest saddle of the lowest path for long-range travel that a search with elastic bands had found in r²SCAN, without strain and with an older build. PBEsol relaxed the atoms to 0.005 eV/Å without strain, and to 0.01 at each strain of the series. The saddle, to twice those forces, came from a minimum-mode search on 2×2×2 k-points that tested its curvature and order once but not its ends, and was mostly followed by relaxations across that mode and our own Newton steps along it. r²SCAN and RPBE each moved the atoms again, without strain. Each method has its own lattice and elastic constants, and its cutoff's middle is 510 eV in PBEsol, 570 eV in r²SCAN and 510 eV in RPBE. Each relaxed cell was searched for lower electronic states of that symmetry. A strained one starts from the unstrained structure and magnetic order, so another form may come lower under strain. Dipoles come from the stress less the perfect supercell's, averaged over the defect's own symmetry.", "known_error": "This kind missed its check against measurements. The main methods missed five measured migration volumes, all small and four of them in metals, by 93% of their mean size on average, and one in its sign. PBEsol came within 15% on average of ten activation volumes of diffusion in Cu, Ag, Au and Al, but those are mostly the vacancy's formation. Five interstitials' anisotropies at rest in bcc metals came within 4% on average, though four were measured only as one range. No compound or saddle's anisotropy was checked. The k-mesh suits the barrier and the migration volume, in which its error mostly cancels, but is coarse for each state's own relaxation volume and dipole. ", "definitions": "Strain and stress are positive in tension. The conventional cell's a lies along x and its b in the plane of x and y, and tensors are listed as xx, yy, zz, yz, xz and xy. The elastic dipole is minus the formation energy's slope in the strain, with the atoms' chemical potentials fixed. The relaxation volume is that energy's slope in the pressure, where 1 Å³ is 6.24 meV/GPa. It's the crystal's change of volume at a fixed number of sites. An atom's listed neighbours are only its nearest, and may leave out bonds that are over about a tenth longer. The barrier is the saddle's energy over the lowest form's, which needn't lie beside it, and leaves out the defect's formation. The migration dipole is the saddle's less the mean over the lowest form's orientations, and a positive migration volume means that pressure raises the barrier. Under biaxial strain the crystal is a film on the named plane with a free face, and under uniaxial stress a bar along the named direction with free sides, both by linear elasticity. Slopes are for the printed orientation under each equivalent plane or direction. The series takes at each sign the one that lowers the energy most, as if the defect could turn, and does so for the form and the saddle separately, so it gives the easiest copy of this hop, which needn't be enough for long-range travel. The barrier's slopes hold only while a strain splits the lowest form's orientations by less than kT.", "notes": [], "host_crystal": {"space_group": "Im-3m", "a_b_c_Å": {"PBEsol": [3.281, 3.281, 3.281], "r²SCAN": [3.304, 3.304, 3.304], "RPBE": [3.339, 3.339, 3.339]}, "volume_per_atom_Å3": {"PBEsol": 17.65, "r²SCAN": 18.04, "RPBE": 18.61}, "bulk_modulus_GPa": {"PBEsol": 206, "r²SCAN": 201, "RPBE": 186}, "elastic_constants_in_PBEsol_GPa": {"C11": 286, "C12": 166, "C44": 77}}, "lowest_form": {"structure_in_PBEsol": {"point_group_within_0.04_Å": "-42m", "in_words": "One H lies between the sites, with 4 Ta at 1.90 Å.", "nearest_atoms_Å": ["H 0.00 0.00 0.00", "Ta 1.70 0.00 0.86", "Ta -1.70 0.00 0.86", "Ta 0.00 1.70 -0.86", "Ta 0.00 -1.70 -0.86"]}, "Bader_charges_and_volumes_in_PBEsol": "H -0.65 e and 4.1 Å³", "elastic_dipole_eV": {"PBEsol": [3.4, 3.4, 3.7, 0.0, 0.0, 0.0], "r²SCAN": [3.3, 3.3, 3.8, 0.0, 0.0, 0.0], "RPBE": [3.1, 3.1, 3.5, 0.0, 0.0, 0.0]}, "relaxation_volume_Å3": {"PBEsol": 2.7, "r²SCAN": 2.8, "RPBE": 2.8}}, "saddle": {"structure_in_PBEsol": {"point_group_within_0.04_Å": "mm2", "in_words": "One H lies between the sites, with 3 Ta at 1.84 to 1.88 Å and 2 Ta at 2.38 Å.", "nearest_atoms_Å": ["H 0.00 0.00 0.00", "Ta 1.76 -0.39 0.39", "Ta -1.76 -0.39 0.39", "Ta 0.00 1.33 -1.33", "Ta 0.00 1.28 2.00", "Ta 0.00 -2.00 -1.28"]}, "Bader_charges_and_volumes_in_PBEsol": "H -0.63 e and 4.1 Å³", "elastic_dipole_eV": {"PBEsol": [5.2, 2.9, 2.9, -1.0, 0.0, 0.0], "r²SCAN": [4.9, 2.9, 2.9, -1.0, 0.0, 0.0], "RPBE": [4.6, 2.8, 2.8, -0.9, 0.0, 0.0]}, "relaxation_volume_Å3": {"PBEsol": 2.8, "r²SCAN": 2.9, "RPBE": 2.9}}, "hop": {"largest_moves_between_its_ends": "H by (0.0, 0.8, 0.8) Å", "barrier_eV": {"PBEsol": 0.18, "r²SCAN": 0.19, "RPBE": 0.18}, "migration_dipole_eV": {"PBEsol": [1.7, -0.7, -0.7, -1.0, 0.0, 0.0], "r²SCAN": [1.5, -0.5, -0.5, -1.0, 0.0, 0.0], "RPBE": [1.4, -0.4, -0.4, -0.9, 0.0, 0.0]}, "migration_volume_Å3": {"PBEsol": 0.1, "r²SCAN": 0.1, "RPBE": 0.1}, "slopes_of_the_barrier": {"meV_per_%_of_biaxial_strain": {"(1 1 0), (1 -1 0), (1 0 -1), (1 0 1)": {"PBEsol": 7, "r²SCAN": 6, "RPBE": 5}, "(0 1 -1)": {"PBEsol": 4, "r²SCAN": 5, "RPBE": 5}, "(0 1 1)": {"PBEsol": -38, "r²SCAN": -35, "RPBE": -33}}, "meV_per_%_of_strain_under_uniaxial_stress": {"[1 0 0]": {"PBEsol": -22, "r²SCAN": -19, "RPBE": -17}, "[0 1 0], [0 0 1]": {"PBEsol": 10, "r²SCAN": 9, "RPBE": 8}}}, "classical_rates_with_an_assumed_prefactor_of_1e13_per_s": {"at_400_°C": {"log10_of_hops_per_s": {"PBEsol": 11.6, "r²SCAN": 11.6, "RPBE": 11.6}, "factor_at_1_GPa_of_pressure": {"PBEsol": 0.99, "r²SCAN": 0.99, "RPBE": 0.98}, "range_of_the_methods_in_decades": 0.1}}}, "agreement_of_the_methods": "Each of the defect's volumes and slopes has 3 methods. Of the 5 that aren't close to zero, they agree on every sign, and their range is a median 15% of the largest size.", "series_in_PBEsol": {"hydrostatic_pressure": {"volume_change_%": [-1.5, 0.0, 1.5], "pressure_GPa": [3.18, 0.0, -2.99], "lowest_form": {"mean_distance_from_H_to_its_4_nearest_Ta_Å": [1.895, 1.904, 1.913]}, "saddle": {"mean_distance_from_H_to_its_3_nearest_Ta_Å": [1.847, 1.856, 1.864]}, "barrier_eV": [0.186, 0.184, 0.182]}, "biaxial_strain_on_(1 1 0)_unless_another_is_named": {"strain_%": [-2.0, -1.0, 0.0, 1.0, 2.0], "stress_GPa": [-6.45, -3.11, 0.0, 2.81, 5.25], "volume_change_per_unit_strain": 0.96, "lowest_form": {"plane": ["(1 0 -1)", "(1 0 -1)", null, "(1 1 0)", "(1 1 0)"], "mean_distance_from_H_to_its_4_nearest_Ta_Å": [1.892, 1.898, 1.904, 1.909, 1.914]}, "saddle": {"plane": ["(1 1 0)", "(1 1 0)", null, "(0 1 1)", "(0 1 1)"], "mean_distance_from_H_to_its_3_nearest_Ta_Å": [1.851, 1.853, 1.856, 1.872, 1.888]}, "barrier_eV": [0.17, 0.178, 0.184, 0.15, 0.12]}, "uniaxial_stress_along_[1 0 0]_unless_another_is_named": {"strain_%": [-1.0, 0.0, 1.0], "stress_GPa": [-1.66, 0.0, 1.61], "volume_change_per_unit_strain": 0.26, "lowest_form": {"direction": ["[1 0 0]", null, "[0 0 1]"], "mean_distance_from_H_to_its_4_nearest_Ta_Å": [1.902, 1.904, 1.904]}, "saddle": {"direction": ["[0 1 0]", null, "[1 0 0]"], "mean_distance_from_H_to_its_3_nearest_Ta_Å": [1.857, 1.856, 1.864]}, "barrier_eV": [0.176, 0.184, 0.165]}}, "run_times": ["PBEsol relaxation and search for lower states of the perfect supercell, in the DFT code (128 atoms): 271 s on 32 vCPUs (AMD EPYC).", "PBEsol relaxation and search for lower states, in the DFT code (129 atoms): 456 s on 32 vCPUs (AMD EPYC).", "PBEsol relaxations and searches for lower states under strain of the perfect supercell, in the DFT code, 7 runs (128 atoms): 376 to 1,703 s each on 32 vCPUs (AMD EPYC).", "PBEsol relaxations and searches for lower states under strain, in the DFT code, 3 runs (129 atoms): 1,048 to 4,273 s each on 32 vCPUs (AMD EPYC, Intel Xeon).", "PBEsol relaxations and searches for lower states under strain, in the DFT code, in which at least one calculation stopped for want of memory (129 atoms): 740 s on 32 vCPUs (AMD EPYC).", "PBEsol saddle search, in the DFT code (129 atoms): 1,012 s on 32 vCPUs (AMD EPYC).", "PBEsol saddle search and search for lower states, in the DFT code (129 atoms): 792 s on 32 vCPUs (AMD EPYC).", "PBEsol saddle searches and searches for lower states under strain, in the DFT code, 3 runs (129 atoms): 1,902 to 5,127 s each on 32 vCPUs (AMD EPYC, Intel Xeon).", "PBEsol saddle searches and searches for lower states under strain, in the DFT code, in which at least one calculation stopped for want of memory, 2 runs (129 atoms): 660 to 1,144 s each on 32 vCPUs (AMD EPYC).", "r²SCAN relaxation and search for lower states of the perfect supercell, in the DFT code (128 atoms): 339 s on 32 vCPUs (AMD EPYC).", "r²SCAN relaxation and search for lower states, in the DFT code (129 atoms): 1,110 s on 32 vCPUs (AMD EPYC).", "r²SCAN saddle search and search for lower states, in the DFT code (129 atoms): 1,416 s on 32 vCPUs (AMD EPYC).", "RPBE relaxation and search for lower states of the perfect supercell, in the DFT code (128 atoms): 227 s on 32 vCPUs (AMD EPYC).", "RPBE relaxation and search for lower states, in the DFT code (129 atoms): 518 s on 32 vCPUs (AMD EPYC).", "RPBE saddle search and search for lower states, in the DFT code (129 atoms): 1,277 s on 32 vCPUs (AMD EPYC)."]}